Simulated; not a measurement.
{"formula": "Rb2MnSnBr6", "space_group": "Fm-3m", "property": "magnetic ground state among collinear orders", "method": {"name": "r²SCAN+U+rVV10 (U = 1.7 eV on Mn)", "program": "dft", "known_error": "On oxides and halides with a U in our tests, it told rightly whether a magnet has a net moment or is an antiferromagnet in 158 of 184, missed measured ordered moments by 0.3 μB on average, and gave an order to 10 of 11 that really have none. Its competing phases and elements may have used any of our builds. Put on one zero, their energies agreed within 0.13 meV per atom in nine of ten, but about one magnetic run in fifty ended in another state."}, "notes": ["The moments are spins alone, and a site's is that within a sphere whose radius is about 0.4 of its atom's shortest bond.", "The values with spin–orbit coupling rest on a further run, with no atom moved and the spins started along c. All the others leave it out.", "In our tests on five chlorides and bromides, the gap in r²SCAN with a U was up to 1.5 eV too narrow."], "caution": "Some of these results are doubtful; see the notes after them.", "structure": {"cell": {"a": 11.086}, "sites": [["Rb", "8c", 0.25, 0.25, 0.25], ["Mn", "4a", 0, 0, 0], ["Sn", "4b", 0.5, 0.5, 0.5], ["Br", "24e", 0.2395, 0, 0]], "relaxed_in": "r²SCAN+U+rVV10 (U = 1.7 eV on Mn)", "starting_structure": "a calculated one from the Open Quantum Materials Database"}, "values": {"magnetic_order": "antiferromagnetic", "kind_of_order_is_decided_in_this_method": true, "net_moment_μB_per_formula_unit": 0.0, "site_moments_μB": {"Mn": [4.5, -4.5]}, "with_spin_orbit": {"sizes_of_spin_moments_μB": {"Mn": 4.5}}, "without_it_on_the_same_k_points": {"sizes_of_spin_moments_μB": {"Mn": 4.5}}, "list_of_orders": [{"order": "the ground state's order (spins opposed in half of the Mn–Mn pairs at 7.84 Å)", "energy_meV_per_magnetic_atom": -18.3}, {"order": "spins opposed in 2/3 of the Mn–Mn pairs at 7.84 Å", "energy_meV_per_magnetic_atom": -2.4}, {"order": "parallel spins", "energy_meV_per_magnetic_atom": 0}]}, "ground_state": {"method": "r²SCAN+U+rVV10", "program": "dft", "energy_above_hull_meV_per_atom": 49}, "notes_on_the_results": {"notes": ["By their coarse meshes of k-points, the list's energies can be several meV off.", "Spins are opposed in half of the Mn–Mn pairs at 7.84 Å and in all at 11.09 Å. The spins form alternating (111) layers, 6.4 Å apart. With its spins parallel, the net moment is 5.00 μB per formula unit, which counts the spin outside the spheres too.", "This is the lowest state found from three collinear starts. The list's distances and energies, per Mn, are from rougher runs with fewer k-points, on the structure relaxed from parallel spins. With the full k-points, and relaxed only where that promised a gain, this state lies 7.8 meV per Mn below parallel spins. Relaxing this order promised next to no gain, so its structure is the one to which the parallel start relaxed."]}}